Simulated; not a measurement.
{"formula": "LaBrCl2", "space_group": "P2_1/m", "property": "electric field gradients and quadrupole couplings", "method": {"name": "r²SCAN+rVV10", "program": "dft", "known_error": "In our tests on 74 crystals, 83 quadrupole couplings of various elements lay typically 10% from the measured ones, and within 25% four times in five, though small ones can be far off."}, "notes": ["The gradients are for atoms at rest. Vzz is the tensor's principal value of largest size. A coupling is the size of eQVzz/h, for the isotope's tabulated quadrupole moment Q (Stone, IAEA, INDC(NDS)-0833, 2021). A site's number counts its element's sites in the structure's order.", "The remaining notes are on the crystal's structure and ground state.", "The gap of a halide in r²SCAN+rVV10 is typically 25 to 35% too narrow, by our tests."], "values": {"sites": {"La": {"Vzz_1e21_V_per_m2": -2.99, "asymmetry": 0.74, "isotope": "139La", "quadrupole_coupling_size_MHz": 14.9, "highest_NQR_line_MHz": 3.01}, "Br": {"Vzz_1e21_V_per_m2": -6.87, "asymmetry": 0.68, "isotope": "79Br", "quadrupole_coupling_size_MHz": 51.3, "highest_NQR_line_MHz": 27.5}, "Cl1": {"Vzz_1e21_V_per_m2": -4.29, "asymmetry": 0.46, "Vzz_axis": "at 70° to its shortest bond (to La)", "isotope": "35Cl", "quadrupole_coupling_size_MHz": 8.48, "highest_NQR_line_MHz": 4.39}, "Cl2": {"Vzz_1e21_V_per_m2": -4.14, "asymmetry": 0.5, "Vzz_axis": "at 60° to its shortest bond (to La)", "isotope": "35Cl", "quadrupole_coupling_size_MHz": 8.18, "highest_NQR_line_MHz": 4.25}}}, "structure": {"cell": {"a": 7.367, "b": 4.414, "c": 7.659, "beta": 117.27}, "sites": [["La", "2e", 0.1694, 0.25, 0.3351], ["Br", "2e", 0.7791, 0.25, 0.9233], ["Cl", "2e", 0.1052, 0.25, 0.6884], ["Cl", "2e", 0.5968, 0.25, 0.4019]], "relaxed_in": "r²SCAN+rVV10", "starting_structure": "a calculated one from the Open Quantum Materials Database"}, "ground_state": {"method": "r²SCAN+rVV10", "program": "dft", "energy_above_hull_meV_per_atom": 0, "magnetic_order": "none"}, "notes_on_the_results": {"notes": ["By Löwdin's projections, Cl1's p orbital along the axis of Vzz holds 1.86 electrons, and the two across it 1.78 each on average; Cl2's p orbital along the axis of Vzz holds 1.86 electrons, and the two across it 1.78 each on average. These counts move charge from anions to cations, so they compare only between sites with like neighbours, and to about 0.03 electron. In our tests an imbalance of under 0.2 electron followed the gradient poorly."]}, "run_times": {"this_property": ["r²SCAN+rVV10 single point with electric field gradients (8 atoms, 180 k-points): 12 s on 4 vCPUs (AMD EPYC).", "r²SCAN+rVV10 single point (8 atoms, 180 k-points): 12 s on 4 vCPUs (AMD EPYC).", "Together these used 96 vCPU-seconds."]}}